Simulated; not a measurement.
{"formula": "Tl2MnGeBr6", "space_group": "R-3", "property": "magnetocrystalline anisotropy and orbital moments", "method": {"name": "r²SCAN with spin–orbit coupling, in the projected form, by second variation", "program": "dft", "known_error": "On insulators with first-row d³ or high-spin d⁵ ions in our tests, it missed the measured anisotropy by up to 0.35 meV per magnetic atom. On eight of those in the DFT code, second variation missed by up to 0.13 meV, which was half of that crystal's measured value, and gave the wrong sign for one with a tiny anisotropy. r²SCAN has no unique form for spins that can tilt. On 60 random magnets with small cells, in the DFT code but with older PAW data and coarser k-meshes, the spin–orbit part in its multicollinear form, which we trust less, differed from the projected form's by a median of 21%, and had the other sign for 6. In the projected form, second variation came within 10% of self-consistent runs for 56 of the 58 of those that had both."}, "notes": ["These values belong to the calculated collinear order, which may well not be the real one, and another order would have others.", "Spin–orbit coupling is added to the collinear state by second variation. In r²SCAN the spin moments within atomic spheres are Mn ±4.45 μB. This calculation leaves out the U, so its moments and gap differ from the ground state's. Without spin–orbit coupling, and on a rough k-mesh, the gap is about 2.6 eV.", "With so heavy an element, second variation can be a third off a self-consistent result.", "The anisotropy is for 0 K, and includes the dipolar energy. We haven't tested the orbital moments against measurements.", "The remaining notes are on the crystal's structure and ground state.", "In our tests on five chlorides and bromides, the gap in r²SCAN with a U was up to 1.5 eV too narrow.", "r²SCAN+U+rVV10 can choose the wrong magnetic order, or give one to a crystal that really has none."], "values": {"anisotropy_constant_MJ_per_m3": 0.01, "anisotropy_energy_meV_per_magnetic_atom": 0.019, "easy_axis": "[1 0.07 0.03]", "hard_axis": "[0.52 1 −0.39]", "direction_is_clear_of_the_known_error": false, "orbital_moments_μB": {"spins along [1 0.07 0.03]": {"Mn": 0.014}, "spins along [0.38 1 0.35]": {"Mn": 0.014}}}, "structure": {"cell": {"a": 7.622, "c": 17.997}, "sites": [["Tl", "6c", 0, 0, 0.2464], ["Mn", "3a", 0, 0, 0], ["Ge", "3b", 0, 0, 0.5], ["Br", "18f", 0.0082, 0.4354, 0.7494]], "relaxed_in": "r²SCAN+U+rVV10 (U = 1.7 eV on Mn)", "starting_structure": "a calculated one from the Alexandria database"}, "ground_state": {"method": "r²SCAN+U+rVV10", "program": "dft", "energy_above_hull_meV_per_atom": 48, "magnetic_order": "antiferromagnetic"}, "notes_on_the_results": {"notes": ["In the calculated order, spins are opposed in 1/3 of the Mn–Mn pairs at 7.44 Å and in 2/3 at 7.62 Å. The real crystal's pattern can be another.", "The easiest direction comes out as [1 0.07 0.03]. Spins along [0.38 1 0.35] cost 0.0188 meV per magnetic atom more, and along [0.52 1 −0.39], the hardest, 0.0282. The barrier between the first two is K = 0.0100 MJ/m³, to within about 0.0002 from the k-points and their smearing. K is less than semilocal functionals usually miss by in an insulator, so which direction is easier isn't settled. The order has less symmetry than the crystal, and this is for the domain whose spins are reversed by the shortest step along [1 2 −1] and kept by that along [211].", "In meV per magnetic atom, the energy along [0.38 1 0.35] less that along [1 0.07 0.03] is made of +0.0148 from spin–orbit coupling in second variation and +0.0040 from the dipolar fields between the atoms (without a sample's shape). Half the change in each element's spin–orbit energy is Tl +0.0064, Mn +0.0078, Ge +0.0005, Br +0.0004. That splits what two elements cause together equally between them, and would add up to the first part if second order were exact.", "Orbital moments are means over a site's atoms, projected on orthogonalised (Löwdin) atomic orbitals, in second variation, and positive where parallel to the atom's spin.", "The dipolar part is summed over the spin density of the run without spin–orbit coupling. It leaves out each atom's field on itself, taking an atom to be all the points that lie nearest to it. With touching spheres as the atoms, it would be +0.0038 meV per magnetic atom, in place of +0.0040.", "In its projected form, r²SCAN sees the spin density only along the direction that is being tested, so a tilt of the spins away from that direction has no exchange field.", "The finest k-mesh has 144 points, with a smearing of 0.05 eV. The directions are compared by their free energies at that smearing. The PAW data and the cutoff, of 528 eV, are the defaults of the DFT code."]}, "run_times": {"this_property": ["r²SCAN single point (20 atoms, 18 k-points, spin-polarised): 29 s on 8 vCPUs (Intel Xeon).", "NumPy and SciPy, dipolar sum over the spin density: 20 s on 8 vCPUs (Intel Xeon).", "r²SCAN single point with force-theorem magnetic anisotropy, continued from the converged state, 2 runs (20 atoms, 18 k-points, spin-polarised): 86 s and 5.3 min (144-point k-mesh for the non-self-consistent bands) on 8 vCPUs (Intel Xeon).", "Together these used 61 vCPU-minutes."]}}